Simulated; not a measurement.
{"formula": "Zn2Ga7Al2", "space_group": "C2/m", "property": "orbital make-up of the electronic states", "method": {"name": "r²SCAN, with Löwdin's projections of the states", "program": "our DFT code", "known_error": "In our tests on 61 crystals, our DFT code and VASP agreed within 0.05 eV on a centre and 1 point on a share nine times in ten, but another choice of orbitals often changes a share by 10 to 60% of itself, and typically moves a centre by 0.1 eV, or by 0.3 for an early metal's d and 0.7 for a metal's p."}, "notes": ["Our DFT code projects the states on free atoms' orbitals, made orthogonal by Löwdin's method, and our own script averages over energy, so counts and shares are approximate.", "A shell's centre is the mean energy of the middle 80% of its filled states, over all its element's atoms, and its marks are the means around their 10% and 90% points. Its count includes its share of the bonds, so a formally empty shell has one too.", "In our tests against measurement (in arXiv:1505.05245 and arXiv:2007.11150), r²SCAN put the d states of Zn and Cd 1.6 to 3.2 eV too high.", "Energies are from the Fermi level, and states are counted down to −17 eV. A shell may have gaps between its marks, so its centre is a mean and needn't be a level. Weight in a distant band can pull a mark far out, and the centre too.", "Densities of states are of both spins, and are converged to about 5%, except beside narrow peaks and in dips. Those at the Fermi level are averaged over about 0.1 eV, so beside a steep edge they take in its tail.", "The rest of the states lies in shells that aren't named, such as most elements' outer s, or in no orbital, as between the atoms. Most metals' empty p shells aren't projected on, so their neighbours' counts and shares take in part of that weight."], "caution": "The crystal's structure or ground state is in some doubt; see the notes after the results.", "structure": {"cell": {"a": 8.825, "b": 10.418, "c": 4.688, "beta": 114.83}, "sites": [["Zn", "4i", 0.158, 0, 0.6043], ["Ga", "2a", 0, 0, 0], ["Ga", "4i", 0.3427, 0, 0.2667], ["Ga", "8j", 0.166, 0.3005, 0.1495], ["Al", "4h", 0, 0.2491, 0.5]], "relaxed_in": "r²SCAN", "starting_structure": "a calculated one from the Alexandria database"}, "values": {"filled_shells": {"Zn 3d": {"electrons_per_atom": 9.9, "centre_eV": -7.97, "lower_mark_eV": -8.3, "upper_mark_eV": -7.5}, "Ga 4s": {"electrons_per_atom": 1.3, "centre_eV": -5.8, "lower_mark_eV": -10.0, "upper_mark_eV": -1.3}, "Ga 4p": {"electrons_per_atom": 2.1, "centre_eV": -4.05, "lower_mark_eV": -8.9, "upper_mark_eV": -0.7}, "Al 3p": {"electrons_per_atom": 2.0, "centre_eV": -4.59, "lower_mark_eV": -9.4, "upper_mark_eV": -0.9}}, "states_at_the_fermi_level_per_eV_per_atom": 0.32, "mean_states_per_eV_per_atom_in_ranges_from_the_fermi_level": {"−1.5 to 0 eV": 0.34, "−0.3 to 0 eV": 0.3, "0 to 0.3 eV": 0.34, "0 to 1.5 eV": 0.38}, "shares_at_the_fermi_level_percent": {"Ga 4p": 54, "Ga 4s": 18, "Al 3p": 12, "Zn 3d": 1, "the rest": 15}, "states_at_the_fermi_level_per_eV_per_atom_of_its_element": {"Zn 3d": 0.013, "Ga 4s": 0.092, "Ga 4p": 0.27, "Al 3p": 0.21}}, "ground_state": {"method": "r²SCAN", "program": "our DFT code", "energy_above_hull_meV_per_atom": 125, "magnetic_order": "none"}, "notes_on_the_results": {"notes": ["Within 1.5 eV of the Fermi level the density of states, per eV and atom and averaged over about 0.1 eV, is highest (0.41) at +0.95 eV. Within 1.5 eV of the Fermi level it is lowest (0.30) at −0.15 eV.", "The remaining notes are on the crystal's structure and ground state.", "Started from a learned potential's guess instead, DFT relaxes the crystal into another form, with space group C2/m and 18.12 Å³ per atom, which is 6 meV per atom lower, and which the energy above the hull doesn't count."]}, "run_times": {"this_property": ["Our DFT code, r²SCAN single point with density of states (11 atoms, 288 k-points, 1,936-point k-mesh for the density of states): 40 s on 16 vCPUs (AMD EPYC)."]}}